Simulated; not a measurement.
{"step": "CH3CH(CH3)OH* → CH3C(CH3)OH* + H*", "covered_by": "N(CH3)2*, 5 in the cell, or 4.5 a nm²", "face": "Mo(110)", "about": "Part of a network of reactions for the thermal atomic layer deposition of Mo on itself. The slab was cut from the crystal at rev-vdW-DF2's lattice (a = 3.149 Å), and is 6.7 Å thick, with its lowest 50% of atoms held. In rev-vdW-DF2's tests of this slab with Cl, CO and an adatom, a finer k-mesh than the energies' moved an energy of adsorption by up to 0.03 eV (1.5%), a wider cell (where the site was the same) by 0.02 eV (0.8%), and more held layers by 0.02 eV (0.9%), where the percentages are of those energies' mean size. ", "method": "Plane-wave PAW DFT in our DFT code. rev-vdW-DF2 made the structures and vibrations, from starts that learned potentials proposed, and r²SCAN+rVV10, optB88-vdW and RPBE are single points on those structures. optB88-vdW is close kin to rev-vdW-DF2, so their agreement shows little. RPBE has no dispersion, so it binds large fragments too weakly, to the slab and to each other. A star marks what is adsorbed. Energies are electronic, with no zero-point energy unless they say so. PET-MAD ran with D3 dispersion. The slab is Mo64, with its lowest 32 atoms held, in a cell of 1.12 nm² by 25 Å, with a dipole correction. Its k-mesh is 2×2 shifted for structures and 3×3 for energies, which are extrapolated from a Gaussian smearing of 0.2 eV. Each energy had a search for lower electronic states. rev-vdW-DF2's also tested for a magnet, and the other methods have spin only where it found one. In a bond or a structure the slab's atoms are marked (s) and the layer's (l), and z is from the slab's highest atom under the layer alone. Atoms count as bonded within 1.22 times the sum of their covalent radii plus 0.1 Å, and hollows of different stacking aren't told apart. Wavenumbers are with the slab held still, so by the reduced mass the stretch of a bond to one of its atoms is too low, by up to about half where that atom is much the lighter. The layer is held still too, so the stretch of a heavy atom's bond to one of its light atoms can be several times too low. The layer's copies are spectators, and whatever the equation names is added to them. Every structure has that same count, which stay whole on the slab but are arranged anew, and its energy is taken against the layer alone, as its own search arranged it, which needn't be the lowest way. What is added can squeeze the spectators into the rest of a small cell, which can cost more than on a wide face at this coverage. Only a metal atom that is added, bare or in a complex, may bond to spectators, and not if one of its ligands is their like. Any other bond to one counts as another species, and so as another step. Whether such a layer would form, or last at a process's temperature, isn't tested here. Each reactant and product is at its lowest found, in a cell of its own with the whole layer.", "the_layer_alone_in_rev-vdW-DF2": {"copies_by_their_bonds": {"N to 2 Mo": 3, "H to 1 Mo; N to 2 Mo": 2}}, "search": "The learned potential PET-MAD began 18 scans and 40 guesses with the bonds half made, tried tops in 64 further arrangements of the spectators, and refined the lowest. DFT tried 3 of its lowest paths, and a lower one may exist. Moves between sites, of the spectators too, are taken to be faster than the step.", "known_errors": ["Against 15 barriers of small molecules on Ru, Rh, Ir and NiAl, derived from measurements (three are those of functionals that match molecular beams, one of them RPBE), the mean absolute error was 0.41 eV (46% of the mean size) in rev-vdW-DF2, 0.50 (55%) in r²SCAN+rVV10, 0.35 (39%) in optB88-vdW and 0.16 (18%) in RPBE. On average rev-vdW-DF2 put the 7 from the gas 0.56 eV (77%) too low, the 5 splittings on the surface 0.29 eV (31%) too low and the 3 recombinations 0.28 eV (22%) too high. In rev-vdW-DF2, 29 differences between them of over 0.2 eV (0.87 on average) were 58% off, and 86% had the right sign. So rev-vdW-DF2 missed our pass mark (0.2 eV and 25%, with differences under 50% off and 85% right in sign). RPBE met it. Trends between faces are barely tested. No measured case had a halogen, a precursor or a large ligand, or was on Mo or a silicide.", "That check is of clean faces. Among spectators only two values were checked, water's binding among O on Ru and CO's barrier to burning among O on Rh (with 0.44 of a layer, against the measured 0.5), and the mean absolute error was 0.18 eV (20% of the mean size) in rev-vdW-DF2, 0.33 (37%) in r²SCAN+rVV10, 0.18 (21%) in optB88-vdW and 0.27 (30%) in RPBE. These are too few for a pass.", "A lower arrangement may exist. A fragment that is no step's reactant has seldom had such a start.", "Of 161 random states and tops on covered faces, a search twice as long from another seed found one lower by over 0.1 eV for 29 (18%), by 1.12 eV at most, and only a higher one for 25. It found one for 1 of the 2 that had none.", "In 14 random cases with no spin in the narrower cells, VASP's r²SCAN+rVV10 gave the saddles' heights over their two ends within 0.008 eV of this program's on average (1.0% of their mean size), and 0.04 eV at worst."], "outcome": "The top is a saddle that was converged on DFT's forces, with a negative curvature along its mode. DFT relaxations from its two sides gave the structures before and after it. Those could stop at 0.05 eV/Å, so either may be a shelf and no true minimum.", "top_above_the_reactants_eV": {"covered": {"rev-vdW-DF2": 1.79, "r²SCAN+rVV10": 1.72, "optB88-vdW": 1.83, "RPBE": 3.14, "range": "1.42 eV, 67% of their mean size (0.11 eV without RPBE)"}, "clean": {"rev-vdW-DF2": 0.88, "r²SCAN+rVV10": 0.92, "optB88-vdW": 0.95, "RPBE": 1.1}}, "top_above_the_free_molecule_eV": {"covered": {"rev-vdW-DF2": 1.46, "r²SCAN+rVV10": 1.35, "optB88-vdW": 1.37, "RPBE": 3.31, "range": "1.96 eV, 105% of their mean size (0.11 eV without RPBE)", "signs": "agree"}, "clean": {"rev-vdW-DF2": -0.15, "r²SCAN+rVV10": -0.27, "optB88-vdW": -0.13, "RPBE": 0.97}}, "rise_of_the_top_from_the_clean_face_eV": {"rev-vdW-DF2": 1.61, "r²SCAN+rVV10": 1.62, "optB88-vdW": 1.5, "RPBE": 2.34, "range": "0.84 eV, 48% of their mean size (0.12 eV without RPBE)", "signs": "agree"}, "rates": {"about": "By transition-state theory, at kT/h over the highest in free energy of the top and the two sides, with no tunnelling, diffusion or count of equivalent paths. Where two fragments meet, a constant is per site, and is to be multiplied by both coverages. The adsorbate's atoms vibrate harmonically on a rigid slab, with imaginary modes and those under 50 cm⁻¹ raised to that, which understates the entropy of what is loosely bound. They leave out the layer's own vibrations and the entropy of its arrangements. The products apart have no energy here, so no rise to them is counted.", "°C": [200, 300, 400], "forward": {"rev-vdW-DF2_zero_point_change_to_the_top_eV": -0.19, "rev-vdW-DF2_prefactor_over_the_top_at_300_°C_per_s": "3.1e+10", "log10_rate_constant_per_s": {"rev-vdW-DF2": [-6.5, -3.5, -1.4], "r²SCAN+rVV10": [-5.8, -2.9, -0.9], "optB88-vdW": [-6.9, -3.9, -1.7], "RPBE": [-20.9, -15.4, -11.5], "range": [15.1, 12.5, 10.6], "range_without_RPBE": [1.1, 1.0, 0.8]}}, "from_the_gas": {"about": "Of an ideal gas that is trapped at every collision, and then either leaves or takes this step, on 15 sites a nm². It assumes a free way to where the path begins, which may be a ready hole in the layer, so the real chance may be orders of magnitude lower.", "collisions_per_site_and_s_at_10_Pa": [10000.0, 9500.0, 8700.0], "log10_chance_per_collision_if_the_way_in_is_free": {"rev-vdW-DF2": [-19.3, -16.8, -14.9], "r²SCAN+rVV10": [-18.2, -15.8, -14.1], "optB88-vdW": [-18.4, -16.0, -14.3], "RPBE": [-39.1, -33.1, -28.8], "range": [20.9, 17.3, 14.7], "range_without_RPBE": [1.1, 1.0, 0.8]}}}, "in_rev-vdW-DF2": {"apart": {"CH3CH(CH3)OH*": "it lies clear of the slab", "H*": "H to 3 Mo"}, "along_the_path": {"before": {"eV_against_the_top_on_the_structures_mesh": -1.6, "parting_C5–H6_Å": 1.1, "bonded": "no bond to the slab"}, "top": {"eV_against_the_top_on_the_structures_mesh": 0.0, "parting_C5–H6_Å": 1.65, "bonded": "C to 1 Mo; H to 2 Mo; O to 2 Mo"}, "after": {"eV_against_the_top_on_the_structures_mesh": -0.59, "parting_C5–H6_Å": 2.45, "bonded": "C to 1 Mo; H to 3 Mo; O to 2 Mo"}}, "at_the_top": {"bonds_to_the_slab_Å": {"C5–Mo(s)": [2.47], "H6–Mo(s)": [1.86, 2.14], "O11–Mo(s)": [2.38, 2.52]}, "own_bonds_Å": {"C1–C5": 1.5, "C5–C7": 1.51, "C5–O11": 1.44}, "bader_charge_e": -0.42, "bader_charges_e": {"C1": 0.03, "C5": 0.3, "C7": 0.02, "O11": -1.09}, "work_function_eV": {"the_layer_alone": 3.07, "with_it": 2.9}, "wavenumbers_cm-1": "983i 111 144 162 190 204 246 308 337 391 433 459 486 515 786 918 935 971 1059 1072 1140 1270 1338 1352 1413 1429 1432 1452 1565 2842 2883 2897 3009 3018 3083 3111", "to_the_nearest_spectators_Å": ["H9–H(l) 1.81", "H10–H(l) 1.84", "H3–H(l) 1.95"], "structure_Å": "C1 0.00 0.00 3.08; H2 -0.81 -0.04 3.83; H3 -0.12 -0.83 2.38; H4 0.95 -0.11 3.62; C5 -0.04 1.32 2.37; H6 1.20 1.50 1.30; C7 0.23 2.46 3.32; H8 -0.58 2.47 4.07; H9 1.17 2.33 3.86; H10 0.23 3.41 2.79; O11 -1.36 1.50 1.84; H12 -1.47 2.47 1.56; Mo(s) 0.00 1.29 -0.10; Mo(s) 2.67 1.36 -0.25; Mo(s) -2.82 1.27 -0.20; H(l) 2.76 2.22 2.99; H(l) 0.99 5.09 2.90; H(l) -1.11 -2.42 2.92"}}, "notes": ["CH3CH(CH3)OH* is bound differently on the clean face (O to 2 Mo), so the two faces' values are of unlike states.", "In RPBE the reactant lies above the free molecule at this structure, so barriers and rates from that state mean little there."], "run_times": ["a search for a fragment's layers with the learned potential PET-MAD (136 atoms): 2,316 s on 16 vCPUs (AMD EPYC).", "anneals by molecular dynamics, and relaxations with a learned potential, and not DFT (109 atoms): 113 s on one shared H100.", "relaxations with a learned potential, and not DFT (109 atoms): 2 s on one shared H100.", "rev-vdW-DF2 relaxation of a slab in our DFT code, 5 runs (109 atoms): 73 to 183 s each on 16 vCPUs (AMD EPYC).", "rev-vdW-DF2 single point on a slab in our DFT code, with a search for lower electronic states, 3 runs (109 to 121 atoms): 50 to 563 s each on 16 vCPUs (AMD EPYC, Intel Xeon).", "a search for a fragment's poses with the learned potential PET-MAD (76 atoms): 435 s on 16 vCPUs (AMD EPYC).", "a search for a step's saddles with the learned potential PET-MAD, 2 runs (76 to 121 atoms): 716 to 1,677 s each on 16 vCPUs (AMD EPYC).", "a search for a fragment's poses among spectators with the learned potential PET-MAD (121 atoms): 799 s on 16 vCPUs (Intel Xeon).", "rev-vdW-DF2 search for a saddle and its ends in our DFT code, with the learned potential PET-MAD choosing the steps (121 atoms): 2,646 s on 16 vCPUs (AMD EPYC).", "r²SCAN+rVV10 single point on a slab in our DFT code, with a search for lower electronic states, 2 runs (109 to 121 atoms): 133 to 454 s each on 16 vCPUs (AMD EPYC, Intel Xeon).", "optB88-vdW single point on a slab in our DFT code, with a search for lower electronic states, 2 runs (109 to 121 atoms): 53 to 132 s each on 16 vCPUs (AMD EPYC, Intel Xeon).", "RPBE single point on a slab in our DFT code, with a search for lower electronic states, 2 runs (109 to 121 atoms): 45 to 159 s each on 16 vCPUs (AMD EPYC, Intel Xeon).", "rev-vdW-DF2 force constants of an adsorbate by finite differences in our DFT code, 2 runs (121 atoms): 838 to 884 s each on 16 vCPUs (Intel Xeon)."]}